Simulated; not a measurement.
{"formula": "AlSb", "space_group": "F-43m", "property": "relaxed structure and ground state", "method": {"name": "LDA", "program": "dft", "in_general": "The crystal is relaxed with density functional theory in a plane-wave PAW code, using LDA, the local density approximation, with spin. DFT starts from a learned potential's guess (PET-MAD or PET-OMat) where that lies near the starting structure, and from the starting structure too where the guess goes far. A few collinear magnetic orders are tried wherever a moment survives, and the relaxation keeps the starting symmetry unless such an order lowers it. All this is at 0 K, for perfectly ordered crystals, without zero-point energy, spin–orbit coupling, a Hubbard U or long-range dispersion forces.", "caveats": ["Its PAW files were made for PBE, and in tests two programs' LDA formation energies typically differed by 0.01 eV per atom, and by 0.02 in oxides."]}, "structure": {"cell": {"a": 6.108}, "sites": [["Al", "4a", 0, 0, 0], ["Sb", "4c", 0.25, 0.25, 0.25]], "relaxed_in": "LDA", "starting_structure": "a measured one from the Crystallography Open Database", "before_relaxation": {"space_group": "F-43m", "cell": {"a": 6.126}, "sites": [["Al", "4a", 0, 0, 0], ["Sb", "4c", 0.25, 0.25, 0.25]]}}, "values": {"volume_Å3_per_atom": 28.48, "density_g_per_cm3": 4.34, "formation_energy_eV_per_atom": -0.15, "band_gap_eV": 1.12, "least_direct_gap_eV": 1.54, "magnetic_order": "none"}, "measured": ["Measured at an unlisted temperature: a = 6.135 Å (Wyckoff, Crystal Structures, volume 1, 1963; COD 9008832). The relaxed volume is 1.3% smaller.", "The calculation began from the structure of COD 1010152 (Owen and Preston, Proceedings of the Physical Society of London, 1923, doi:10.1088/1478-7814/36/1/339)."], "notes_on_the_results": {"notes": ["Relaxed AlSb: space group F-43m, 2 atoms in the primitive cell, 28.48 Å³ per atom, 4.34 g/cm³", "Neighbours: Al has 4 Sb at 2.64 Å [tetrahedron]. Sb has 4 Al at 2.64 Å [tetrahedron].", "Formation energy: −0.150 eV per atom, from fcc Al (space group Fm-3m) and rhombohedral Sb (space group R-3m).", "Magnetism: no moments survive from a start with parallel spins.", "Band gap (LDA): 1.12 eV, indirect, from Γ to a point near k = (0.89, 0, 0). The least direct gap is 1.54 eV, at Γ. Here k is in the reciprocal axes of the conventional cell."]}, "run_times": {"this_calculation": ["LDA single point, 2 runs (2 atoms): 1 s (9×9×9 k-mesh) and 2 s (6×6×6 k-mesh, spin-polarised) on 4 vCPUs (Intel Xeon).", "LDA relaxation (2 atoms, 6×6×6 k-mesh, 4 steps): 3 s on 4 vCPUs (Intel Xeon).", "LDA single point with band energies, 3 runs (2 atoms, 6×6×6 k-mesh): from 1 s (bands at 13 k-points) to 2 s (bands at 46 k-points) on 4 vCPUs (Intel Xeon), summing to 4 s.", "Together these used 40 vCPU-seconds."]}}